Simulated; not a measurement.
{"formula": "Hf3Zr3GeSb2", "space_group": "P-62m", "property": "Bader charges", "method": {"name": "r²SCAN, with Bader's analysis of the density", "program": "our DFT code", "known_error": "In our tests on over 100 crystals, our DFT code's and VASP's mean charges of an element differed by 0.01 e in the median, and by about 0.3 e at most, in perchlorates, where our DFT code's match a calculation with all the electrons."}, "notes": ["A Bader charge is not an oxidation state: in a salt it's usually smaller, and in an alloy it also counts how the atoms share the space.", "Our own script averages the atoms' charges, and gives any maximum of the density on a bond between two like atoms of a non-metal or metalloid to those atoms.", "Electrons between the atoms, as in an electride, count as an atom's unless the density has a maximum there.", "The values leave out spin–orbit coupling."], "structure": {"cell": {"a": 7.516, "c": 3.935}, "sites": [["Hf", "3f", 0.243, 0, 0], ["Zr", "3g", 0.6004, 0, 0.5], ["Ge", "1b", 0, 0, 0.5], ["Sb", "2c", "1/3", "2/3", 0]], "relaxed_in": "r²SCAN", "starting_structure": "a calculated one from the Open Quantum Materials Database"}, "values": {"mean_charges_e": {"Hf": 0.9, "Zr": 1.05, "Ge": -2.12, "Sb": -1.86}, "mean_basin_volumes_Å3": {"Hf": 18.0, "Zr": 17.8, "Ge": 23.7, "Sb": 30.6}}, "ground_state": {"method": "r²SCAN", "program": "our DFT code", "energy_above_hull_meV_per_atom": 0, "magnetic_order": "none"}, "run_times": {"this_property": ["Our DFT code, r²SCAN single point with Bader charges (9 atoms, 637 k-points): 55 s on 4 vCPUs (AMD EPYC)."]}}